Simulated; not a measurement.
{"step": "CHNC(CH3)NC* → CNC(CH3)NC* + H*", "face": "Ru(0001)", "about": "Part of a network of reactions for the thermal atomic layer deposition of Ru on itself. The slab was cut from the crystal at rev-vdW-DF2's lattice (a = 2.711, c = 4.276 Å), and is 6.4 Å thick, with its lowest 50% of atoms held. In rev-vdW-DF2's tests of this slab with Cl, CO and an adatom, a finer k-mesh than the energies' moved an energy of adsorption by up to 0.01 eV (0.5%), a wider cell (where the site was the same) by 0.01 eV (0.6%), and more held layers by 0.07 eV (3.3%), where the percentages are of those energies' mean size.", "method": "Plane-wave PAW DFT in our DFT code. rev-vdW-DF2 made the structures and vibrations, from starts that learned potentials proposed, and r²SCAN+rVV10, optB88-vdW and RPBE are single points on those structures. optB88-vdW is close kin to rev-vdW-DF2, so their agreement shows little, and RPBE has no dispersion, so it binds large fragments too weakly. A star marks what is adsorbed. Each fragment is alone in its cell on a clean face, where a film that grows is crowded and rough. Energies are electronic, with no zero-point energy unless they say so. The slab is Ru64, with its lowest 32 atoms held, in a cell of 1.02 nm² by 25 Å, with a dipole correction. Its k-mesh is 2×2 shifted for structures and 3×3 shifted for energies, which are extrapolated from a Gaussian smearing of 0.2 eV. Each energy had a search for lower electronic states. rev-vdW-DF2's also tested for a magnet, and the other methods have spin only where it found one. Wavenumbers are with the slab held still, so by the reduced mass the stretch of a bond to one of its atoms is too low, by up to about half where that atom is much the lighter. Reactants and products are each at their lowest found, and apart, from runs that aren't among those timed here. Atoms count as bonded within 1.22 times the sum of their covalent radii plus 0.1 Å, and hollows of different stacking aren't told apart.", "search": "The learned potential PET-MAD began 18 scans and 40 guesses with the bonds half made, and refined the lowest, which it also tried at 24 other places. Another learned potential climbed from 32 copies of the lowest tops. DFT tried 3 of the lowest paths, and a lower one may exist. Moves between sites and conformers are taken to be faster than the step. One calculator jumped between all these structures, which is the likely cause of any warning on its trajectory's energy.", "known_errors": ["Against 15 barriers of small molecules on Ru, Rh, Ir and NiAl, derived from measurements (three are those of functionals that match molecular beams, one of them RPBE), the mean absolute error was 0.41 eV (46% of the mean size) in rev-vdW-DF2, 0.50 (55%) in r²SCAN+rVV10, 0.35 (39%) in optB88-vdW and 0.16 (18%) in RPBE. On average rev-vdW-DF2 put the 7 from the gas 0.56 eV (77%) too low, the 5 splittings on the surface 0.29 eV (31%) too low and the 3 recombinations 0.28 eV (22%) too high. In rev-vdW-DF2, 29 differences between them of over 0.2 eV (0.87 on average) were 58% off, and 86% had the right sign. So rev-vdW-DF2 missed our pass mark (0.2 eV and 25%, with differences under 50% off and 85% right in sign). RPBE met it. Trends between faces are barely tested. No measured case had a halogen, a precursor or a large ligand, or was on Mo or a silicide.", "A random 162 steps were searched again on PET-MAD alone, about three times as hard and from another seed. In rev-vdW-DF2 its top was over 0.1 eV lower (about 14% of a typical barrier) in 24, and that much higher in 11. Only 10 of the lower ones were converged saddles that lead to the products, and those were at most 0.5 eV lower.", "As a test of the program alone, VASP made r²SCAN+rVV10 single points on the same structures for 1099 steps of smaller fragments without spin. Its barriers differed from our DFT code's by a mean 0.004 eV (0.6% of their mean size), and by at most 0.03."], "outcome": "The top is a saddle that was converged on DFT's forces, with a negative curvature along its mode. DFT relaxations from its two sides gave the structures before and after it. Those could stop at 0.05 eV/Å, so either may be a shelf and no true minimum.", "top_above_the_reactants_eV": {"rev-vdW-DF2": 0.38, "r²SCAN+rVV10": 0.17, "optB88-vdW": 0.47, "RPBE": 0.57, "range": "0.40 eV, 101% of their mean size (0.30 eV without RPBE)"}, "reaction_energy_eV": {"rev-vdW-DF2": -0.25, "r²SCAN+rVV10": -0.33, "optB88-vdW": -0.22, "RPBE": -0.37, "range": "0.15 eV, 51% of their mean size (0.11 eV without RPBE)", "signs": "agree"}, "rates": {"about": "By transition-state theory, at kT/h over the highest in free energy of the top and the two sides, with no tunnelling, diffusion or count of equivalent paths. Where two fragments meet, a constant is per site, and is to be multiplied by both coverages. The adsorbate's atoms vibrate harmonically on a rigid slab, with imaginary modes and those under 50 cm⁻¹ raised to that, which understates the entropy of what is loosely bound.", "°C": [200, 300, 400], "forward": {"rev-vdW-DF2_zero_point_change_to_the_top_eV": -0.14, "rev-vdW-DF2_prefactor_over_the_top_at_300_°C_per_s": "5.6e+12", "log10_rate_constant_per_s": {"rev-vdW-DF2": [10.2, 10.7, 11.0], "r²SCAN+rVV10": [12.4, 12.5, 12.6], "optB88-vdW": [9.1, 9.8, 10.3], "RPBE": [8.1, 8.9, 9.6], "range": [4.3, 3.6, 3.0], "range_without_RPBE": [3.3, 2.7, 2.3]}}, "backward": {"rev-vdW-DF2_zero_point_change_to_the_top_eV": 0.0, "rev-vdW-DF2_prefactor_over_the_top_at_300_°C_per_s": "1.8e+12", "log10_rate_constant_per_s": {"rev-vdW-DF2": [5.5, 6.7, 7.6], "r²SCAN+rVV10": [6.9, 7.8, 8.5], "optB88-vdW": [4.9, 6.2, 7.1], "RPBE": [2.2, 4.0, 5.2], "range": [4.7, 3.8, 3.3], "range_without_RPBE": [2.0, 1.6, 1.4]}}}, "in_rev-vdW-DF2": {"apart": {"CHNC(CH3)NC*": "C to 3 Ru; N to 1 Ru; C to 2 Ru", "CNC(CH3)NC*": "C to 3 Ru (×2)", "H*": "H to 3 Ru"}, "along_the_path": {"before": {"eV_against_the_top_on_the_structures_mesh": -0.11, "parting_C9–H10_Å": 1.19, "bonded": "C to 3 Ru (×2); N to 1 Ru (×2); H to 1 Ru"}, "top": {"eV_against_the_top_on_the_structures_mesh": 0.0, "parting_C9–H10_Å": 1.5, "bonded": "C to 3 Ru (×2); N to 1 Ru (×2); H to 1 Ru"}, "after": {"eV_against_the_top_on_the_structures_mesh": -0.61, "parting_C9–H10_Å": 3.15, "bonded": "C to 3 Ru (×2); N to 1 Ru (×2); H to 3 Ru"}}, "at_the_top": {"bonds_to_the_slab_Å": {"C1–Ru(s)": [1.99, 2.02, 2.11], "N2–Ru(s)": [2.29], "N8–Ru(s)": [2.31], "C9–Ru(s)": [2.0, 2.04, 2.13], "H10–Ru(s)": [1.69]}, "own_bonds_Å": {"C1–N2": 1.34, "N2–C3": 1.37, "C3–C4": 1.49, "C3–N8": 1.36, "N8–C9": 1.35}, "bader_charge_e": -1.05, "bader_charges_e": {"C1": 0.06, "N2": -1.1, "C3": 0.87, "C4": 0.04, "N8": -1.08, "C9": 0.08}, "work_function_eV": {"clean": 5.3, "with_it": 4.88}, "d_band_centre_of_the_bonded_atoms_when_clean_eV": -1.46, "largest_move_of_a_slab_atom_Å": 0.13, "wavenumbers_cm-1": "703i 76 128 151 229 256 284 303 423 462 474 509 558 594 606 704 839 966 993 1203 1218 1239 1329 1357 1415 1418 1812 2938 3012 3057", "structure_Å": "C1 0.00 0.00 1.30; N2 -0.89 -0.40 2.22; C3 -1.95 0.39 2.57; C4 -2.97 -0.22 3.49; H5 -3.06 -1.29 3.30; H6 -2.62 -0.09 4.53; H7 -3.93 0.29 3.39; N8 -2.12 1.71 2.27; C9 -1.32 2.31 1.36; H10 -1.38 3.76 1.77; Ru(s) -1.45 -0.89 0.05; Ru(s) 0.03 1.57 0.09; Ru(s) 1.37 -0.85 0.10; Ru(s) -2.82 1.51 0.08; Ru(s) -1.38 3.91 0.09"}}, "run_times": ["a search for a fragment's poses with the learned potential PET-MAD (74 atoms): 486 s on 16 vCPUs (AMD EPYC).", "a search for a step's saddles with the learned potential PET-MAD (74 atoms): 1,180 s on 16 vCPUs (AMD EPYC).", "rev-vdW-DF2 search for a saddle and its ends in our DFT code, with the learned potential PET-MAD choosing the steps, 2 runs (74 atoms): 521 to 915 s each on 16 vCPUs (AMD EPYC).", "rev-vdW-DF2 relaxation of a slab in our DFT code (64 atoms): 29 s on 16 vCPUs (AMD EPYC).", "rev-vdW-DF2 single point on a slab in our DFT code, with a search for lower electronic states, 3 runs (64 to 74 atoms): 18 to 344 s each on 16 vCPUs (AMD EPYC).", "r²SCAN+rVV10 single point on a slab in our DFT code, with a search for lower electronic states, 2 runs (64 to 74 atoms): 115 to 211 s each on 16 vCPUs (AMD EPYC).", "optB88-vdW single point on a slab in our DFT code, with a search for lower electronic states, 2 runs (64 to 74 atoms): 35 to 76 s each on 16 vCPUs (AMD EPYC).", "RPBE single point on a slab in our DFT code, with a search for lower electronic states, 2 runs (64 to 74 atoms): 31 to 61 s each on 16 vCPUs (AMD EPYC).", "searches for saddles and their ends with a learned potential, and not DFT (74 atoms): 7 s on one shared H100.", "rev-vdW-DF2 force constants of an adsorbate by finite differences in our DFT code, 2 runs (74 atoms): 458 to 557 s each on 16 vCPUs (AMD EPYC)."]}